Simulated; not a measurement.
{"formula": "Ti2InC", "space_group": "P6_3/mmc", "property": "electron–phonon coupling and superconductivity", "method": {"name": "Harmonic phonons and their coupling to the electrons by linear response in r²SCAN, without spin–orbit coupling, and then the isotropic Eliashberg equations, with an assumed μ* of 0.13, the conventional value (arXiv:cond-mat/9604124), which we take at the phonons' root mean square energy", "program": "dft", "known_error": "In our tests on 39 superconductors it gave 0.3 to 5.5 times the measured transition temperature, and typically 1.3 times, on 20 its λ was typically 1.5 times the value inferred from experiment, and a few metals that hardly superconduct, or don't, got transitions of up to 12 K."}, "notes": ["The mesh of phonons stands for a supercell 13 Å wide. The electrons' smearing of 0.4 eV, with which the phonons were calculated, can hide a weak charge-density wave. For the sums over the Fermi surface, the phonons and their coupling were interpolated onto a much denser mesh.", "With an eighth of the points on the mesh for the Fermi surface, λ comes out within 1%. The full mesh's density of states is within 3% of the converged one. The phonons' own mesh wasn't refined. At q = (0, 0, 0.5) and q = (0.5, 0, 0.5) in the reciprocal axes of the cell that is given, where a distortion would double the primitive cell, the phonons are merely interpolated, so an instability there could be missed.", "A transition temperature of zero means that none was found down to 0.1 K."], "values": {"electron_phonon_coupling_lambda": 0.13, "lambda_by_the_element_that_moves": {"Ti": 0.08, "In": 0.03, "C": 0.02}, "three_lowest_branches_share_of_lambda_percent": 8, "most_strongly_coupled_share_of_the_zone_that_gives_half_of_lambda_percent": 38, "superconducting_temperature_K": 0.0, "superconducting_temperature_at_other_mu_star_K": {"0.10": 0, "0.16": 0}, "superconducting_temperature_anisotropic_K": 0.0, "sommerfeld_coefficient_with_phonon_enhancement_mJ_per_K2_per_mol_of_formula_units": 3.0, "states_of_both_spins_at_fermi_level_per_eV_per_atom": 0.28, "plasma_energy_eV": 3.6, "root_mean_square_fermi_speed_1e6_m_per_s": 0.52, "coupling_weighted_logarithmic_mean_phonon_energy_meV": 31, "coupling_weighted_root_mean_square_phonon_energy_meV": 40, "lambda_times_mean_square_phonon_energy_meV2": 220, "phonon_energy_below_which_half_of_lambda_lies_meV": 31, "highest_phonon_energy_meV": 81}, "measured": ["Measured: superconducting temperature 3.1 K."], "structure": {"cell": {"a": 3.132, "c": 14.138}, "sites": [["Ti", "4f", "1/3", "2/3", 0.5785], ["In", "2c", "1/3", "2/3", 0.25], ["C", "2a", 0, 0, 0]], "relaxed_in": "r²SCAN", "starting_structure": "a calculated one from the Materials Project"}, "ground_state": {"method": "r²SCAN", "program": "dft", "energy_above_hull_meV_per_atom": 0, "magnetic_order": "none"}, "run_times": {"this_property": ["r²SCAN single point, 2 runs (8 atoms): 5 s (128 k-points) and 9 s (1,024 k-points) on 4 vCPUs (AMD EPYC).", "r²SCAN relaxation (8 atoms, 432 k-points, 3 steps): 9 s on 4 vCPUs (AMD EPYC).", "r²SCAN DFPT electron–phonon coupling with its ground state, Boltzmann resistivity and Eliashberg equations (8 atoms, 432 k-points, 16-point q-mesh, 8,192-point fine k- and q-mesh): 24 min on 60 vCPUs (Intel Xeon).", "Together these used 24 vCPU-hours."]}}